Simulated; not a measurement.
{"molecule": "WCl5(SMe)", "what": "How pentachloro(methanethiolato)tungsten ionises, takes up an electron and breaks into ions, in the gas", "formula": "CH3Cl5SW", "ligands": {"SMe": "methanethiolato"}, "about": "Each species is calculated as one molecule in vacuum, in its lowest form found. Molecules are chosen to fill series, and some have never been made.", "series": ["The ions of WCl5X, in the gas", "Ions by the loss of Cl from WCl5X, in the gas", "Ions by the loss of X from WCl5X, in the gas"], "method": {"program": "PySCF 2.15.1, with density fitting. Our own code converges most of its orbitals, by direct minimisation, moves the atoms, and does some of its sums in a faster order.", "structures": "Relaxed in ωB97X-D3(BJ) and def2-TZVP (def2-SVP on C and H past 12 atoms), with core potentials beyond Kr, and with diffuse s and p functions for an anion. Differences of its forces gave the harmonic vibrations. Hirshfeld's charges and spins rest on spherical, spin-restricted Hartree–Fock atoms in their ground configurations, with fractional fillings.", "search": "A neutral's shapes, conformers and spins were searched with the learned potential OrbMol-v2, and then with DFT. Each ion was relaxed in its likely spins, first in def2-SVP, from the neutral's structure, from forms that the potential proposed and, with up to 8 atoms, from stretched and bent ones. SMe⁺ also started with a hydrogen moved on to the radical's N, O or S. An ion is given in the lowest form that any start reached, even if its bonds changed. Other isomers weren't searched for, and may lie lower. For WCl5(SMe)⁺, a low form with other bonds that the search had passed over was then tried in ωB97M-V. Whatever its spin, such a further form is given only if, with the shared terms, it's over 0.05 eV below the first in ωB97M-V, and below it in another functional too.", "energies": "Differences of single points on those structures, with all electrons and scalar relativity (X2C), in x2c-TZVPPall with diffuse s, p and d functions (on H, x2c-TZVPall with a diffuse s). Each electronic state is the lowest found in ωB97X-D3(BJ), and the other methods start from it. Open shells are unrestricted, and so is a singlet where that was found to lower it. The main method is ωB97M-V, whose VV10 term is added after convergence, and B2GP-PLYP is a double hybrid. Each species has the spin that is lowest in ωB97M-V, unless all three other functionals put another lower. PBE0, and r²SCAN more so, tend to spread a hole or an extra electron too widely, which makes such ions too stable. An anion counts only if it holds its electron, in ωB97M-V and at its own structure, since the energy of one that doesn't depends on the basis.", "shared_terms": "Every method's value includes the same spin–orbit shift, from two-component X2C with Boettger's screening, in a split-valence basis, with 30% exact and 70% non-collinear Slater exchange, whose spin part is scaled where a transition metal's spin would otherwise change. In tests that scaling itself lowered a state by up to 0.14 eV (2% of an ionisation energy), and which states had it isn't recorded. The shift can also miss much of a degenerate level's lowering, which matters most in small radicals of heavy metals. Adiabatic values and thresholds are for 0 K, with the same unscaled zero-point energies. Vertical ones have none. An affinity is positive where the anion lies below the neutral.", "neutrals_whose_search_was_refined_in_PBE0-D3(BJ)_in_dft": ["WCl5(SMe)", "WCl5", "SMe"]}, "checks_against_measurements": ["On 24 measured vertical ionisation energies of transition metals' compounds (d⁰ and d¹⁰ halides and oxides, metallocenes and two carbonyls), ωB97M-V is off by a mean of 0.22 eV (2.3%), which passes the limit of 5% that was set beforehand, as do its trends. It had no case like this one, so this counts as unchecked.", "On 23 measured adiabatic ionisation energies of transition metals' compounds (small oxides, carbonyls, Cp compounds and three monofluorides), ωB97M-V is off by a mean of 0.22 eV (2.9%), which passes the limit of 5% that was set beforehand, as do its trends. It had no case like this one, so this counts as unchecked.", "On 36 measured adiabatic electron affinities of transition metals' compounds (mostly oxides and carbonyls, with only two halides), ωB97M-V is off by a mean of 0.20 eV (9.8%), which passes the limit of 12% that was set beforehand, as do its trends. It had no case like this one, so this counts as unchecked.", "On 14 measured vertical detachment energies (two thirds of them of metal halides' closed-shell anions), ωB97M-V is off by a mean of 0.13 eV (2.7%), but that is too few to judge. It gave no value for 1 more. Its mean signed error is -2.0%, and its largest is 0.22 eV. Its differences between related molecules are 17% off, and 5 of the 5 that are clearly not zero have the right sign. The other methods' mean errors are PBE0-D3(BJ) 11.1% on 14, r²SCAN-D4 15.0% on 14, B2GP-PLYP-D3(BJ) 5.4% on 14, CCSD(T) 1.2% on 14.", "On 16 measured thresholds of dissociative ionisation (of halomethanes, three hydrides and three carbonyls), ωB97M-V is off by a mean of 0.25 eV (2.1%), which passes the limit of 3% that was set beforehand, as do its trends. It had no case like this one, so this counts as unchecked.", "Vertical affinities and the other thresholds have no check of their own."], "check_of_the_search": "120 of these molecules, of up to 25 atoms, were drawn at random and calculated again from other starts, with twice the search. Of 63 main-group ones, 59 kept their ionisation energies and adiabatic affinity within 0.05 eV (about 0.5% of an ionisation energy), and in 1 a value changed by over 0.2 eV or only one search found the ion. Of 57 with a transition metal, 54 kept their ionisation energies and adiabatic affinity within 0.05 eV (about 0.5% of an ionisation energy), and in none a value changed by over 0.2 eV or only one search found the ion.", "check_in_a_second_code": "Psi4 1.11 repeated ωB97M-V's single points for 56 small molecules drawn at random, from its own first guess and with no search for the electronic state. Of 99 adiabatic ionisation energies and affinities, 88 agree within 0.02 eV (about 0.2% of an ionisation energy, or 1% of an affinity), and 9 differ by over 0.1 eV. In 8 of those Psi4's total energies are the higher, as they would be if it stopped in a higher state. The median difference is 0.3 meV. ", "doubts": ["Some of these results are doubtful; see the notes after them."], "ionisation": {"vertical_ionisation_energy": {"eV": {"ωB97M-V": 9.55, "PBE0-D3(BJ)": 9.39, "r²SCAN-D4": 9.27, "B2GP-PLYP-D3(BJ)": 9.53}, "agreement": "They agree on its sign, and span 0.28 eV (3% of ωB97M-V's).", "of_which_eV": {"spin–orbit": 0.0}}, "adiabatic_ionisation_energy": {"the_ion_is": "rearranged", "eV": {"ωB97M-V": 8.36, "PBE0-D3(BJ)": 8.59, "r²SCAN-D4": 8.88, "B2GP-PLYP-D3(BJ)": 8.92}, "agreement": "They agree on its sign, and span 0.56 eV (7% of ωB97M-V's).", "of_which_eV": {"zero-point": 0.02, "spin–orbit": -0.06}}, "the_ion's_relaxation_from_the_neutral's_structure_in_ωB97M-V_eV": -1.15, "the_orbital_that_is_emptied_in_ωB97M-V": {"percent_on": {"S 3p": 61, "Cl 3p": 24, "W 5d": 9}, "rms_radius_Å": 2.0, "without_that_electron_it_is_a": "doublet"}, "notes": ["WCl5(SMe)⁺ has 1 new Cl–S contact at a bonding distance (2.01 Å).", "A spectrum is unlikely to show the adiabatic value, since that form is so unlike the neutral, and a barrier may lie between them.", "In the search's def2-SVP, the lowest form with the neutral's bonds is a doublet 0.2 eV higher, which may not be a minimum."]}, "attachment": {"vertical_electron_affinity": {"eV": {"ωB97M-V": 3.9, "PBE0-D3(BJ)": 3.58, "r²SCAN-D4": 3.34, "B2GP-PLYP-D3(BJ)": 3.4}, "agreement": "They agree on its sign, and span 0.56 eV (14% of ωB97M-V's).", "of_which_eV": {"spin–orbit": 0.09}}, "adiabatic_electron_affinity": {"eV": {"ωB97M-V": 4.2, "PBE0-D3(BJ)": 3.87, "r²SCAN-D4": 3.69, "B2GP-PLYP-D3(BJ)": 3.72}, "agreement": "They agree on its sign, and span 0.51 eV (12% of ωB97M-V's).", "of_which_eV": {"zero-point": 0.03, "spin–orbit": 0.06}}, "anion's_vertical_detachment_energy": {"eV": {"ωB97M-V": 4.36, "PBE0-D3(BJ)": 3.99, "r²SCAN-D4": 3.72, "B2GP-PLYP-D3(BJ)": 3.78}, "agreement": "They agree on its sign, and span 0.64 eV (15% of ωB97M-V's).", "of_which_eV": {"spin–orbit": 0.07}}, "the_ion's_relaxation_from_the_neutral's_structure_in_ωB97M-V_eV": -0.3, "the_extra_electron's_orbital_in_the_relaxed_anion_in_ωB97M-V": {"percent_on": {"W 5d": 64, "Cl 3p": 28}, "rms_radius_Å": 1.8, "without_that_electron_it_is_a": "singlet"}}, "breaking": {"a_threshold_is": "The least energy that an electron has to bring, for two parts at rest in their lowest forms. An ion can appear later than that, since no barrier or rate of breaking is calculated, and attachment happens only at the molecule's resonances, which aren't calculated either. A negative threshold means that the step gives out energy. To break a bond into neutrals or an ion pair, an electron usually has to excite the molecule first, which can take several eV more than the energy given. Only the breaks that are listed were calculated, and another, such as one within a ligand or the loss of H2 or HX, may need less.", "breaks": [{"parts": [{"species": "WCl4(SMe)", "name": "tetrachloro(methanethiolato)tungsten", "spins": {"WCl4(SMe)": "doublet", "WCl4(SMe)⁺": "singlet", "WCl4(SMe)⁻": "triplet"}, "in_ωB97M-V_eV": {"adiabatic ionisation energy": 8.43, "adiabatic electron affinity": 3.26}}, {"species": "Cl", "name": "chlorine atom", "spins": {"Cl": "doublet", "Cl⁺": "triplet", "Cl⁻": "singlet"}, "in_ωB97M-V_eV": {"adiabatic ionisation energy": 12.99, "adiabatic electron affinity": 3.59}}], "thresholds": [{"bond dissociation energy at 0 K": "WCl5(SMe) → WCl4(SMe) + Cl", "eV": {"ωB97M-V": 1.63, "PBE0-D3(BJ)": 1.9, "r²SCAN-D4": 2.12, "B2GP-PLYP-D3(BJ)": 2.09}, "agreement": "They agree on its sign, and span 0.49 eV (30% of ωB97M-V's).", "of_which_eV": {"zero-point": -0.04, "spin–orbit": -0.1}}, {"dissociative ionisation": "e⁻ + WCl5(SMe) → WCl4(SMe)⁺ + Cl + 2 e⁻", "eV": {"ωB97M-V": 10.05, "PBE0-D3(BJ)": 10.07, "r²SCAN-D4": 10.12, "B2GP-PLYP-D3(BJ)": 10.11}, "agreement": "They agree on its sign, and span 0.07 eV (1% of ωB97M-V's).", "of_which_eV": {"zero-point": -0.02, "spin–orbit": -0.06}, "dissociation_energy_of_WCl5(SMe)⁺_into_these_in_ωB97M-V_eV": 1.69}, {"dissociative ionisation": "e⁻ + WCl5(SMe) → WCl4(SMe) + Cl⁺ + 2 e⁻", "eV": {"ωB97M-V": 14.61, "PBE0-D3(BJ)": 14.87, "r²SCAN-D4": 15.15, "B2GP-PLYP-D3(BJ)": 14.98}, "agreement": "They agree on its sign, and span 0.54 eV (4% of ωB97M-V's).", "of_which_eV": {"zero-point": -0.04, "spin–orbit": -0.07}, "dissociation_energy_of_WCl5(SMe)⁺_into_these_in_ωB97M-V_eV": 6.25}, {"dissociative attachment": "e⁻ + WCl5(SMe) → WCl4(SMe)⁻ + Cl", "eV": {"ωB97M-V": -1.63, "PBE0-D3(BJ)": -1.08, "r²SCAN-D4": -0.69, "B2GP-PLYP-D3(BJ)": -0.83}, "agreement": "They agree on its sign, and span 0.94 eV (58% of ωB97M-V's).", "of_which_eV": {"zero-point": -0.06, "spin–orbit": -0.09}, "dissociation_energy_of_WCl5(SMe)⁻_into_these_in_ωB97M-V_eV": 2.58}, {"dissociative attachment": "e⁻ + WCl5(SMe) → WCl4(SMe) + Cl⁻", "eV": {"ωB97M-V": -1.96, "PBE0-D3(BJ)": -1.62, "r²SCAN-D4": -1.45, "B2GP-PLYP-D3(BJ)": -1.42}, "agreement": "They agree on its sign, and span 0.54 eV (28% of ωB97M-V's).", "of_which_eV": {"zero-point": -0.04, "spin–orbit": -0.06}, "dissociation_energy_of_WCl5(SMe)⁻_into_these_in_ωB97M-V_eV": 2.25}, {"ion pair": "e⁻ + WCl5(SMe) → WCl4(SMe)⁺ + Cl⁻ + e⁻", "eV": {"ωB97M-V": 6.47, "PBE0-D3(BJ)": 6.55, "r²SCAN-D4": 6.55, "B2GP-PLYP-D3(BJ)": 6.6}, "agreement": "They agree on its sign, and span 0.13 eV (2% of ωB97M-V's).", "of_which_eV": {"zero-point": -0.02, "spin–orbit": -0.02}}]}, {"parts": [{"species": "WCl5", "name": "tungsten pentachloride", "spins": {"WCl5": "doublet", "WCl5⁺": "singlet", "WCl5⁻": "triplet"}, "in_ωB97M-V_eV": {"adiabatic ionisation energy": 8.82, "adiabatic electron affinity": 3.58}}, {"species": "SMe", "name": "methanethiyl radical", "spins": {"SMe": "doublet", "SMe⁺": "singlet", "SMe⁻": "singlet"}, "in_ωB97M-V_eV": {"adiabatic ionisation energy, to SMe⁺ (rearranged)": 7.86, "adiabatic electron affinity": 1.8}, "notes": ["SMe⁺ has 1 stretched or broken C–H bond (2.25 Å) and 1 new S–H contact at a bonding distance (1.35 Å).", "In the search's def2-SVP, the lowest form with the neutral's bonds is a triplet 1.2 eV higher, which may not be a minimum."]}], "thresholds": [{"bond dissociation energy at 0 K": "WCl5(SMe) → WCl5 + SMe", "eV": {"ωB97M-V": 1.14, "PBE0-D3(BJ)": 1.45, "r²SCAN-D4": 1.62, "B2GP-PLYP-D3(BJ)": 1.77}, "agreement": "They agree on its sign, and span 0.63 eV (55% of ωB97M-V's).", "of_which_eV": {"zero-point": -0.11, "spin–orbit": -0.14}}, {"dissociative ionisation": "e⁻ + WCl5(SMe) → WCl5⁺ + SMe + 2 e⁻", "eV": {"ωB97M-V": 9.96, "PBE0-D3(BJ)": 10.0, "r²SCAN-D4": 9.95, "B2GP-PLYP-D3(BJ)": 10.17}, "agreement": "They agree on its sign, and span 0.22 eV (2% of ωB97M-V's).", "of_which_eV": {"zero-point": -0.09, "spin–orbit": -0.02}, "dissociation_energy_of_WCl5(SMe)⁺_into_these_in_ωB97M-V_eV": 1.6}, {"dissociative ionisation": "e⁻ + WCl5(SMe) → WCl5 + SMe⁺ (rearranged) + 2 e⁻", "eV": {"ωB97M-V": 8.99, "PBE0-D3(BJ)": 9.46, "r²SCAN-D4": 9.61, "B2GP-PLYP-D3(BJ)": 9.67}, "agreement": "They agree on its sign, and span 0.68 eV (8% of ωB97M-V's).", "of_which_eV": {"zero-point": -0.13, "spin–orbit": -0.12}, "dissociation_energy_of_WCl5(SMe)⁺_into_these_in_ωB97M-V_eV": 0.63}, {"dissociative attachment": "e⁻ + WCl5(SMe) → WCl5⁻ + SMe", "eV": {"ωB97M-V": -2.44, "PBE0-D3(BJ)": -1.84, "r²SCAN-D4": -1.5, "B2GP-PLYP-D3(BJ)": -1.5}, "agreement": "They agree on its sign, and span 0.94 eV (39% of ωB97M-V's).", "of_which_eV": {"zero-point": -0.13, "spin–orbit": -0.07}, "dissociation_energy_of_WCl5(SMe)⁻_into_these_in_ωB97M-V_eV": 1.76}, {"dissociative attachment": "e⁻ + WCl5(SMe) → WCl5 + SMe⁻", "eV": {"ωB97M-V": -0.66, "PBE0-D3(BJ)": -0.24, "r²SCAN-D4": -0.08, "B2GP-PLYP-D3(BJ)": 0.04}, "agreement": "They leave its sign open, as one is within 0.05 eV of zero, and span 0.70 eV (106% of ωB97M-V's).", "of_which_eV": {"zero-point": -0.1, "spin–orbit": -0.12}, "dissociation_energy_of_WCl5(SMe)⁻_into_these_in_ωB97M-V_eV": 3.54}, {"ion pair": "e⁻ + WCl5(SMe) → WCl5⁻ + SMe⁺ (rearranged) + e⁻", "eV": {"ωB97M-V": 5.42, "PBE0-D3(BJ)": 6.16, "r²SCAN-D4": 6.49, "B2GP-PLYP-D3(BJ)": 6.41}, "agreement": "They agree on its sign, and span 1.07 eV (20% of ωB97M-V's).", "of_which_eV": {"zero-point": -0.14, "spin–orbit": -0.06}}]}], "notes": ["In ωB97M-V the lowest dissociative ionisation here is e⁻ + WCl5(SMe) → WCl5 + SMe⁺ (rearranged) + 2 e⁻, at 8.99 eV. It's the lowest in the other methods too.", "Of the thresholds given, the lowest whose ion keeps its own bonds is e⁻ + WCl5(SMe) → WCl5⁺ + SMe + 2 e⁻, at 9.96 eV.", "In ωB97M-V the lowest dissociative attachment here is e⁻ + WCl5(SMe) → WCl5⁻ + SMe, at -2.44 eV. It's the lowest in the other methods too."]}, "structures": [{"species": "WCl5(SMe)", "spin": "singlet", "in_ωB97X-D3(BJ)": {"parts": [{"part": "W", "count": 1, "Hirshfeld_charge_e": 0.52}, {"part": "Cl", "count": 1, "distances_Å": {"W–Cl": 2.277}, "Hirshfeld_charge_e": -0.08}, {"part": "Cl", "count": 1, "distances_Å": {"W–Cl": 2.289}, "Hirshfeld_charge_e": -0.13}, {"part": "Cl", "count": 1, "distances_Å": {"W–Cl": 2.267}, "Hirshfeld_charge_e": -0.07}, {"part": "Cl", "count": 2, "distances_Å": {"W–Cl": 2.301}, "Hirshfeld_charge_e": -0.13}, {"part": "SMe", "count": 1, "distances_Å": {"W–S": 2.312}, "Hirshfeld_charge_e": 0.03}], "angles_degrees": {"Cl–W–Cl": [84, 87, 88, 89, 94, 96, 98, 168, 170], "Cl–W–S": [80, 89, 101, 170]}, "zero_point_energy_eV": 1.275, "atoms_Å": "W 0.000 0.000 0.000; Cl 0.748 1.391 -1.640; Cl 0.688 1.591 1.494; Cl -1.111 -1.056 1.670; Cl 1.981 -1.101 0.396; Cl -0.297 -1.652 -1.588; C -2.288 1.357 -2.115; S -2.150 0.730 -0.437; H -1.725 2.283 -2.225; H -1.900 0.605 -2.804; H -3.346 1.529 -2.306"}}, {"species": "WCl5(SMe)⁺", "spin": "doublet", "⟨S²⟩_in_ωB97M-V": 0.76, "starts_relaxed": {"by the learned potential": 20, "by DFT": 3}, "in_ωB97X-D3(BJ)": {"parts": [{"part": "W", "count": 1, "Hirshfeld_charge_e": 0.47, "Hirshfeld_spin": 0.74}, {"part": "Cl", "count": 2, "distances_Å": {"W–Cl": 2.267}, "Hirshfeld_charge_e": -0.07, "Hirshfeld_spin": 0.09}, {"part": "Cl", "count": 1, "distances_Å": {"W–Cl": 2.208}, "Hirshfeld_charge_e": 0.0, "Hirshfeld_spin": 0.08}, {"part": "Cl", "count": 1, "distances_Å": {"W–Cl": 2.18}, "Hirshfeld_charge_e": 0.06, "Hirshfeld_spin": -0.01}, {"part": "Cl", "count": 1, "distances_Å": {"W–Cl": 2.75}, "Hirshfeld_charge_e": 0.17, "Hirshfeld_spin": 0.01}, {"part": "SMe", "count": 1, "distances_Å": {"W–S": 2.546}, "Hirshfeld_charge_e": 0.43, "Hirshfeld_spin": 0.0}], "angles_degrees": {"Cl–W–Cl": [85, 89, 90, 93, 102, 104, 151, 172], "Cl–W–S": [44, 76, 83, 128, 129]}, "zero_point_energy_eV": 1.293, "atoms_Å": "W 0.000 0.000 0.000; Cl 0.539 1.337 -1.750; Cl 0.711 1.577 1.371; Cl -1.455 -0.702 1.592; Cl 1.624 -1.453 0.077; Cl -1.249 -1.844 -1.613; C -2.332 0.630 -2.816; S -2.238 -0.138 -1.207; H -2.591 1.674 -2.614; H -1.389 0.569 -3.351; H -3.148 0.144 -3.353"}}, {"species": "WCl5(SMe)⁻", "spin": "doublet", "⟨S²⟩_in_ωB97M-V": 0.76, "starts_relaxed": {"by the learned potential": 20, "by DFT": 2}, "in_ωB97X-D3(BJ)": {"parts": [{"part": "W", "count": 1, "Hirshfeld_charge_e": 0.41, "Hirshfeld_spin": 0.79}, {"part": "Cl", "count": 3, "distances_Å": {"W–Cl": 2.342}, "Hirshfeld_charge_e": -0.23, "Hirshfeld_spin": 0.04}, {"part": "Cl", "count": 1, "distances_Å": {"W–Cl": 2.33}, "Hirshfeld_charge_e": -0.24, "Hirshfeld_spin": 0.03}, {"part": "Cl", "count": 1, "distances_Å": {"W–Cl": 2.384}, "Hirshfeld_charge_e": -0.31, "Hirshfeld_spin": 0.06}, {"part": "SMe", "count": 1, "distances_Å": {"W–S": 2.31}, "Hirshfeld_charge_e": -0.17, "Hirshfeld_spin": 0.01}], "angles_degrees": {"Cl–W–Cl": [88, 89, 90, 91, 176, 179], "Cl–W–S": [89, 90, 92, 93, 177]}, "zero_point_energy_eV": 1.247, "atoms_Å": "W 0.000 0.000 0.000; Cl 1.067 1.295 -1.635; Cl 0.342 1.730 1.523; Cl -1.033 -1.267 1.667; Cl 2.100 -0.929 0.640; Cl -0.200 -1.763 -1.529; C -2.116 0.900 -2.414; S -2.081 0.792 -0.616; H -1.377 1.625 -2.756; H -1.874 -0.075 -2.839; H -3.117 1.206 -2.720"}}], "notes_on_the_results": {"doubts": ["ωB97M-V lies 0.74 eV outside the other functionals' range for e⁻ + WCl5(SMe) → WCl5⁻ + SMe⁺ (rearranged) + e⁻ (and over 0.3 eV for the vertical electron affinity, the adiabatic electron affinity, the anion's vertical detachment energy and 6 more thresholds), so the main value is unsure. In smaller compounds of transition metals where it did so, CCSD(T) usually lay towards the others."]}, "run_times": ["ωB97X-D3(BJ) relaxations of a neutral species, with its vibrations, and its single points in four functionals and with spin–orbit coupling, and its ions at that structure, its Hartree–Fock orbitals and its dipole in small fields, in PySCF, 3 runs (6 to 11 atoms): 1,777 to 2,917 s each on 8 vCPUs (AMD EPYC, Intel Xeon).", "search over the ions' shapes, conformers and spins, with the learned potential OrbMol-v2, 4 runs (5 to 11 atoms): 27 to 79 s each on 4 vCPUs (AMD EPYC).", "ωB97X-D3(BJ) relaxations of a cation, with its vibrations, and its single points in four functionals and with spin–orbit coupling, in PySCF, 3 runs (6 to 11 atoms): 1,019 to 3,098 s each on 8 vCPUs (AMD EPYC).", "ωB97X-D3(BJ) relaxations of an anion, with its vibrations, and its single points in four functionals and with spin–orbit coupling, in PySCF, 3 runs (6 to 11 atoms): 2,728 to 3,855 s each on 8 vCPUs (AMD EPYC).", "ωB97X-D3(BJ) relaxations of a cation, with a single point in ωB97M-V, in PySCF (11 atoms): 96 s on 8 vCPUs (AMD EPYC).", "search over shapes, conformers and spins, with the learned potential OrbMol-v2 (10 atoms): 27 s on 4 vCPUs (AMD EPYC).", "ωB97X-D3(BJ) relaxations of a neutral species, with its vibrations, and its single points in four functionals and with spin–orbit coupling, and its ions at that structure, its Hartree–Fock orbitals and its dipole in small fields, in PySCF, 2 runs (1 to 5 atoms): 20 to 114 s each on 4 vCPUs (AMD EPYC).", "ωB97X-D3(BJ) relaxations of a cation, with its vibrations, and its single points in four functionals and with spin–orbit coupling, in PySCF, 2 runs (1 to 5 atoms): 14 to 112 s each on 4 vCPUs (AMD EPYC).", "ωB97X-D3(BJ) relaxations of an anion, with its vibrations, and its single points in four functionals and with spin–orbit coupling, in PySCF, 2 runs (1 to 5 atoms): 13 to 72 s each on 4 vCPUs (AMD EPYC)."]}